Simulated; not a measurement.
{"formula": "Ca10V6O25", "space_group": "P-6", "property": "piezoelectric response", "method": {"name": "r²SCAN, from the Berry phases and stresses of strained cells, the Born charges and the vibrations at Γ, at 0 K", "program": "dft", "known_error": "In our tests of r²SCAN on three crystals like wurtzite, d₃₃ was 2 to 20% from the measured one, and a soft crystal's coefficients, or those whose electrons' and atoms' parts largely cancel, can be much further off."}, "notes": ["The remaining notes are on the crystal's structure and ground state.", "In our tests on thirteen oxides of pentavalent V, the gap in r²SCAN was from 13% narrower than the measured one to 30% wider, and more often wider."], "caution": "Some of these results are doubtful; see the notes after them.", "values": {"largest_longitudinal_e_C_per_m2": null, "largest_longitudinal_d_pC_per_N": null, "largest_shear_d_pC_per_N": null, "size_of_hydrostatic_d_pC_per_N": null, "largest_longitudinal_g_mV_m_per_N": null, "largest_thickness_coupling_k2_percent": null, "largest_shear_thickness_coupling_k2_percent": null, "largest_clamped_film_e31f_C_per_m2": null, "largest_harvesting_figure_GPa": null, "e_C_per_m2": null, "d_pC_per_N": null}, "structure": {"cell": {"a": 9.943, "c": 6.86}, "sites": [["Ca", "2g", 0, 0, 0.2448], ["Ca", "2h", "1/3", "2/3", 0.2513], ["Ca", "3j", 0.459, 0.1013, 0], ["Ca", "3k", 0.3834, 0.3233, 0.5], ["V", "3j", 0.0863, 0.7201, 0], ["V", "3k", 0.0263, 0.3045, 0.5], ["O", "1e", "2/3", "1/3", 0], ["O", "3j", 0.0243, 0.8506, 0], ["O", "3j", 0.19, 0.4749, 0], ["O", "3k", 0.076, 0.8802, 0.5], ["O", "3k", 0.1581, 0.4982, 0.5], ["O", "6l", 0.0216, 0.6003, 0.1979], ["O", "6l", 0.3436, 0.097, 0.3069]], "relaxed_in": "r²SCAN", "starting_structure": "a calculated one from the Alexandria database"}, "ground_state": {"method": "r²SCAN", "program": "dft", "energy_above_hull_meV_per_atom": 0, "magnetic_order": "none"}, "notes_on_the_results": {"notes": ["No reliable coefficients were found. The lowest vibration at Γ has a frequency of 20i cm⁻¹, which is within its error of zero, so the calculation can't tell whether the crystal would distort. That vibration's kinetic energy is 66% O and 28% Ca.", "The remaining notes are on the crystal's structure and ground state.", "Learned potentials relaxed some other structures of this formula and put them higher, and DFT didn't calculate them, so one may still be lower."]}, "run_times": {"this_property": ["r²SCAN DFPT Γ-point phonons, permittivity and Born charges with their ground state (41 atoms, 36 k-points, further k-points of its own for the field's response): 3.8 min on 16 vCPUs (AMD EPYC)."]}}